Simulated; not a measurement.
{"property": "hyperfine couplings of a paramagnetic defect, as ESR and ENDOR would see them", "host": "silicon", "formula": "Si", "defect": "an interstitial Si", "symbol": "Si_i", "charge": -1, "spin_S": "1/2", "method": "Every coupling is calculated by DFT, and not measured, in the plane-wave PAW program VASP 6.6.1 (a patched build), with the tensors as in Szász, Hornos, Marsman and Gali (Phys. Rev. B 88, 075202). Each is under its method's name: the screened hybrid HSE06; DD-PBE0, an unscreened hybrid with a share of 1/ε∞ = 0.089 of exact exchange (with ε∞ from HSE06 in our DFT code); the meta-GGA r²SCAN; or the GGA PBEsol. With less exact exchange a trapped carrier tends to spread further. The cell has 216 sites, on r²SCAN's lattice from our DFT code, with the Γ point alone, a cutoff of 280 eV and the PAW files Si_GW. The starting structure and the spin came from an earlier search over sites, shapes and spins, in r²SCAN and HSE06 in our DFT code. HSE06 relaxed it at that spin, aiming at forces under 0.05 eV/Å. Each method was then made self-consistent at that one structure and spin, from HSE06's orbitals. To show the one k-point's error, which is probably smaller in the hybrids, PBEsol was also run on a 2×2×2 Monkhorst–Pack mesh. It leaves out the frozen core's polarisation at Si. The calculation is scalar-relativistic, with no spin–orbit coupling, and so has no g shift and no orbital term. It has no vibrations either. Nuclear spins, moments and abundances are from EasySpin's table, after Stone (IAEA INDC(NDS)-0658 and 0650).", "lab_check": "For nuclei other than transition-metal guests' own, the method passed its check against 73 measured couplings of 45 centres: HSE06's median error in a coupling's size was 7%, with 65 within 30%. DD-PBE0's was 7%, r²SCAN's 10% and PBEsol's 19%. HSE06's median error in 16 measured quadrupole couplings' sizes was 8%, and 58 of 71 centres had the point group of their source's model. Signs weren't checked, and many of the measured values were read from abstracts or from others' tables. Another 8 measured centres have no finished calculation.", "known_error": "In tests in HSE06 on a few centres, the largest coupling of the atom with the most spin changed by up to 7% in a cell twice as large (5 centres, in SiC, AlN, Si₃N₄ and HfO₂), by up to 3% with a higher cutoff and finer grids (9 centres), and by under 1% when relaxed further (10). In the first two of those tests, weaker couplings changed by up to 11% and 6%. All of those were at the Γ point. For five more centres in smaller cells of InGaZnO₄, In₂O₃ and ZnO, three of them at a mean-value point, the higher cutoff and finer grids changed none by over 4%. In narrower gaps the spin reaches further, and the errors are larger: for Se⁺ in Si, in PBEsol, 512 sites on a mesh changed the nearest Si's coupling by about 20%, and a weaker one by over a factor of two. Each PAW file was tested on a few small radicals or free ions, against all-electron X2C in PySCF in the same functional, with the coupling's operator by our own code. Each isotope below has VASP's error in a for the worst test with s-like spin, and for the worst with pure p or d spin, whose a comes from polarisation alone, where there was such a test. Those errors are percentages of the all-electron HSE06 value, and a positive one lies on the side away from zero. With p or d spin, much of r²SCAN's and PBEsol's difference from HSE06 in a is this error in the core's treatment, so b and the atoms' spins compare the functionals more fairly. The field gradients weren't tested in that way. Quadrupole couplings of B, Zn, Ga, Ge and In may be somewhat off. Searching 61 defects again, with three times the random moves, found a lower state at 7 of their 183 stable charges (4%).", "definitions": "Couplings are for H = S·A·I, with the state's whole spin S, and include the sign of the isotope's magnetic moment. The isotropic part a is the contact term. The axial part b is half of the dipolar principal value of largest size, so an axial tensor has a + 2b along its axis and a − b across it. At g = 2, 28.0 MHz splits a line by 1 mT. Vzz is the electric field gradient's principal value of largest size, and η is |Vxx − Vyy|/|Vzz|. In the methods other than HSE06, b and Vzz are from the principal values whose axes lie nearest to HSE06's. An atom's spin is the net spin, in electrons, of all the space that is nearer to it than to any other atom, so a vacancy's is shared among its neighbours. The parts by angular momentum are those within its PAW sphere, which misses much of a diffuse orbital and can take in some of a neighbour's. Places are in Å from the defect's middle. They and the axes are in the Cartesian frame of the primitive cell below. A small v is a vacancy.", "notes": ["In HSE06 14% of the net spin lies on the half of the cell's atoms that are furthest from the defect and from its main spins, so its couplings probably depend on the cell's size.", "In PBEsol the largest coupling of the atom with the most spin differs between the one k-point and the mesh by 20% of the larger, so the other methods' values may be rough too."], "structure_in_HSE06": {"in_words": "One Si lies between the sites, with 7 Si at 2.29 to 2.95 Å. One Si lies between the sites, with 7 Si at 2.29 to 2.95 Å. A 4-fold site of Si is empty, 1.37 Å from the Si and 1.37 Å from the Si. Those two atoms are 2.43 Å apart. A host's atom between the sites, with an empty site beside it, has sometimes just swung aside, with its bonds whole.", "atoms_as_element_x_y_z_spin": ["Si -0.86 0.86 0.21 0.14", "Si 0.86 -0.86 0.21 0.14", "Si 1.47 -1.48 -1.91 0.02", "Si -1.48 1.47 -1.90 0.02", "Si -1.40 -1.41 1.00 0.02", "Si 1.41 1.40 1.00 0.02", "Si 2.80 -2.80 -0.47 0.01", "Si -2.80 2.80 -0.47 0.01", "Si -0.02 2.74 2.32 0.03", "Si 2.74 -0.02 2.32 0.03", "Si -2.74 0.01 2.32 0.03", "Si 0.02 -2.75 2.32 0.03"]}, "spin_on_all_atoms_by_element": {"HSE06": {"Si": 1.0}, "DD-PBE0": {"Si": 1.0}, "r²SCAN": {"Si": 1.0}, "PBEsol": {"Si": 1.0}, "PBEsol on the mesh": {"Si": 1.0}}, "isotopes": {"²⁹Si": {"I": "1/2", "γ/2π_MHz/T": -8.465, "natural_abundance_percent": 4.6832, "tests_on_radicals": {"with s-like spin": {"all_electron_a_in_HSE06_MHz": -416, "VASP's_error_percent": {"HSE06": 1, "r²SCAN": -5, "PBEsol": 2}}, "with pure p spin": {"all_electron_a_in_HSE06_MHz": -145, "VASP's_error_percent": {"HSE06": 3, "r²SCAN": -15, "PBEsol": 8}}, "VASP's_error_in_b_in_HSE06_percent": -1}}}, "about_the_shells": "No symmetry was imposed on the runs. The approximate point group has those of the crystal's operations that keep the nearby atoms within 0.07 Å (0.2 Å in a flexible network, if its bonds match), and the main spins and their couplings within 15%, in HSE06 or on a mesh if one was run. Spins and tensors are averaged over it, since the supercell and its k-point often have less symmetry than the defect. Where they split like nuclei by more than that, the group found is too low. A shell is the nuclei of one element that lie about as far from the defect's middle and whose principal values match within about 5% of the largest, by symmetry or by chance. Its values are their mean, and its place, neighbours and axis are those of one of them. Only the defect's own atoms, those with the most spin and the most strongly coupled are given, and none that lies nearly as close to the defect's image in the next cell. The values are for one frozen structure, whose spin can be gathered on fewer atoms than ESR finds. A real centre that hops or tunnels between like distortions shows their average, and one on another of the host's sites may differ.", "approximate_point_group": "C2v", "shells": [{"nucleus": "²⁹Si", "count": 2, "role": "the defect's own and the one with the most spin in HSE06", "place_Å": "-0.86 0.86 0.21", "neighbours": "4 Si at 2.29 to 2.46 Å", "spin_on_each_atom": {"HSE06": 0.135, "DD-PBE0": 0.118, "r²SCAN": 0.133, "PBEsol": 0.097, "PBEsol on the mesh": 0.108}, "spin_in_its_sphere_in_HSE06": {"s": 0.003, "p": 0.051, "d": 0.001}, "isotropic_a_MHz": {"HSE06": -13.2, "DD-PBE0": -9.33, "r²SCAN": -26.4, "PBEsol": -11.1, "PBEsol on the mesh": -17.3}, "axial_b_MHz": {"HSE06": -16.9, "DD-PBE0": -14.7, "r²SCAN": -16.8, "PBEsol": -11.7, "PBEsol on the mesh": -13.0}, "principal_values_in_HSE06_MHz": [-47.0, 4.25, 3.23], "axis_of_b_in_HSE06": "0.71 0.71 0.00"}, {"nucleus": "²⁹Si", "count": 4, "place_Å": "0.02 -2.75 2.32", "from_the_nearest_atom_with_the_most_spin_Å": 2.95, "neighbours": "4 Si at 2.35 to 2.37 Å", "spin_on_each_atom": {"HSE06": 0.031, "DD-PBE0": 0.028, "r²SCAN": 0.03, "PBEsol": 0.025, "PBEsol on the mesh": 0.027}, "spin_in_its_sphere_in_HSE06": {"s": 0.01, "p": 0.007, "d": 0.001}, "isotropic_a_MHz": {"HSE06": -94.2, "DD-PBE0": -86.9, "r²SCAN": -91.9, "PBEsol": -78.8, "PBEsol on the mesh": -79.1}, "axial_b_MHz": {"HSE06": -2.31, "DD-PBE0": -2.04, "r²SCAN": -2.27, "PBEsol": -1.69, "PBEsol on the mesh": -1.88}, "principal_values_in_HSE06_MHz": [-98.9, -92.3, -91.5], "axis_of_b_in_HSE06": "0.67 -0.51 0.54"}, {"nucleus": "²⁹Si", "count": 4, "place_Å": "-2.75 -0.01 -3.18", "from_the_nearest_atom_with_the_most_spin_Å": 3.98, "neighbours": "4 Si at 2.34 to 2.35 Å", "spin_on_each_atom": {"HSE06": 0.01, "DD-PBE0": 0.009, "r²SCAN": 0.01, "PBEsol": 0.009, "PBEsol on the mesh": 0.01}, "spin_in_its_sphere_in_HSE06": {"s": 0.004, "p": 0.001}, "isotropic_a_MHz": {"HSE06": -38.4, "DD-PBE0": -38.1, "r²SCAN": -38.7, "PBEsol": -37.8, "PBEsol on the mesh": -32.5}, "axial_b_MHz": {"HSE06": -0.47, "DD-PBE0": -0.44, "r²SCAN": -0.48, "PBEsol": -0.38, "PBEsol on the mesh": -0.53}, "principal_values_in_HSE06_MHz": [-39.3, -38.0, -37.8], "axis_of_b_in_HSE06": "0.68 0.56 0.48"}, {"nucleus": "²⁹Si", "count": 2, "place_Å": "1.41 1.40 1.00", "from_the_nearest_atom_with_the_most_spin_Å": 2.46, "neighbours": "5 Si at 2.35 to 2.46 Å", "spin_on_each_atom": {"HSE06": 0.021, "DD-PBE0": 0.022, "r²SCAN": 0.016, "PBEsol": 0.022, "PBEsol on the mesh": 0.024}, "spin_in_its_sphere_in_HSE06": {"s": -0.003, "p": -0.007, "d": 0.009}, "isotropic_a_MHz": {"HSE06": 22.9, "DD-PBE0": 16.1, "r²SCAN": 22.0, "PBEsol": 9.23, "PBEsol on the mesh": 8.35}, "axial_b_MHz": {"HSE06": 0.66, "DD-PBE0": 0.5, "r²SCAN": 0.92, "PBEsol": 0.34, "PBEsol on the mesh": 0.37}, "principal_values_in_HSE06_MHz": [24.3, 22.8, 21.8]}, {"nucleus": "²⁹Si", "count": 4, "caution": "Some of these results are doubtful; see the notes after them.", "place_Å": "1.35 4.10 3.70", "from_the_nearest_atom_with_the_most_spin_Å": 5.25, "neighbours": "4 Si at 2.35 to 2.37 Å", "spin_on_each_atom": {"HSE06": 0.017, "DD-PBE0": 0.016, "r²SCAN": 0.017, "PBEsol": 0.015, "PBEsol on the mesh": 0.015}, "spin_in_its_sphere_in_HSE06": {"s": 0.001, "p": 0.004}, "isotropic_a_MHz": {"HSE06": -5.22, "DD-PBE0": -3.51, "r²SCAN": -4.84, "PBEsol": -2.1, "PBEsol on the mesh": -6.21}, "axial_b_MHz": {"HSE06": -1.48, "DD-PBE0": -1.4, "r²SCAN": -1.55, "PBEsol": -1.24, "PBEsol on the mesh": -1.28}, "principal_values_in_HSE06_MHz": [-8.19, -3.92, -3.55], "axis_of_b_in_HSE06": "0.70 0.61 0.37", "notes_on_the_results": {"caution": ["Between the one k-point and the mesh, PBEsol differs by over a third in this shell's largest hyperfine coupling, so every method is rough there."]}}, {"nucleus": "²⁹Si", "count": 4, "place_Å": "-2.73 5.46 -3.15", "from_the_nearest_atom_with_the_most_spin_Å": 5.99, "neighbours": "4 Si at 2.35 to 2.36 Å", "spin_on_each_atom": {"HSE06": 0.001, "DD-PBE0": 0.002, "r²SCAN": 0.002, "PBEsol": 0.002, "PBEsol on the mesh": 0.002}, "spin_in_its_sphere_in_HSE06": {"s": 0.001}, "isotropic_a_MHz": {"HSE06": -7.89, "DD-PBE0": -8.64, "r²SCAN": -8.27, "PBEsol": -10.1, "PBEsol on the mesh": -6.95}, "axial_b_MHz": {"HSE06": 0.09, "DD-PBE0": 0.08, "r²SCAN": 0.11, "PBEsol": 0.07, "PBEsol on the mesh": 0.08}, "principal_values_in_HSE06_MHz": [-8.05, -7.92, -7.72], "axis_of_b_in_HSE06": "-0.39 0.31 0.87"}, {"nucleus": "²⁹Si", "count": 4, "place_Å": "-2.72 5.44 2.29", "from_the_nearest_atom_with_the_most_spin_Å": 5.37, "neighbours": "4 Si at 2.36 Å", "spin_on_each_atom": {"HSE06": 0.003, "DD-PBE0": 0.003, "r²SCAN": 0.004, "PBEsol": 0.003, "PBEsol on the mesh": 0.004}, "spin_in_its_sphere_in_HSE06": {"s": 0.001}, "isotropic_a_MHz": {"HSE06": -6.83, "DD-PBE0": -7.37, "r²SCAN": -7.1, "PBEsol": -8.5, "PBEsol on the mesh": -6.31}, "axial_b_MHz": {"HSE06": -0.2, "DD-PBE0": -0.18, "r²SCAN": -0.24, "PBEsol": -0.15, "PBEsol on the mesh": -0.16}, "principal_values_in_HSE06_MHz": [-7.22, -6.74, -6.52], "axis_of_b_in_HSE06": "0.85 -0.53 0.05"}, {"nucleus": "²⁹Si", "count": 4, "caution": "Some of these results are doubtful; see the notes after them.", "place_Å": "0.00 5.46 5.04", "from_the_nearest_atom_with_the_most_spin_Å": 6.72, "neighbours": "4 Si at 2.35 to 2.36 Å", "spin_on_each_atom": {"HSE06": 0.006, "DD-PBE0": 0.006, "r²SCAN": 0.005, "PBEsol": 0.006, "PBEsol on the mesh": 0.006}, "spin_in_its_sphere_in_HSE06": {"s": 0.001, "d": 0.001}, "isotropic_a_MHz": {"HSE06": -6.49, "DD-PBE0": -6.14, "r²SCAN": -6.17, "PBEsol": -5.5, "PBEsol on the mesh": -2.9}, "axial_b_MHz": {"HSE06": -0.28, "DD-PBE0": -0.25, "r²SCAN": -0.29, "PBEsol": -0.21, "PBEsol on the mesh": -0.3}, "principal_values_in_HSE06_MHz": [-7.06, -6.31, -6.1], "axis_of_b_in_HSE06": "0.85 -0.23 -0.47", "notes_on_the_results": {"caution": ["Between the one k-point and the mesh, PBEsol differs by over a third in this shell's largest hyperfine coupling, so every method is rough there."]}}], "agreement_between_methods": {"about": "Each is against HSE06. The overlap is 1 − Σ|s − s′|/Σ(|s| + |s′|) over all atoms, and is 1 where their spins are the same. The counts and the mean are over the shells above that have a principal value of 5 MHz or more in HSE06, and the mean is of the changes' sizes, in the principal value whose axis lies nearest to that of HSE06's largest.", "DD-PBE0": {"overlap_of_the_atoms'_spins": 0.95, "shells_with_the_same_sign_of_a": "8 of 8", "same_strongest_shell": true, "mean_change_in_the_largest_principal_value_percent": 13}, "r²SCAN": {"overlap_of_the_atoms'_spins": 0.97, "shells_with_the_same_sign_of_a": "8 of 8", "same_strongest_shell": true, "mean_change_in_the_largest_principal_value_percent": 6}, "PBEsol": {"overlap_of_the_atoms'_spins": 0.89, "shells_with_the_same_sign_of_a": "8 of 8", "same_strongest_shell": true, "mean_change_in_the_largest_principal_value_percent": 27}}, "host_crystal": {"space_group": "Fd-3m", "primitive_cell_Å": ["0.0000 2.7221 -2.7221", "-2.7221 -2.7221 0.0000", "0.0000 2.7221 2.7221"], "supercell_matrix": [[-3, -6, -3], [-3, 0, 3], [-3, 0, -3]], "nearest_image_Å": 16.3}, "run_times": ["a rough start in PBEsol or PBEsol+U, an HSE06 relaxation, and the couplings in HSE06 and then in the three other methods, and in PBEsol on a mesh, in VASP (217 atoms): 2,616 s on 32 vCPUs (Intel Xeon)."]}